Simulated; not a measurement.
{"formula": "Sc2Pt5Au", "space_group": "Pbam", "property": "optical response and colour of a metal", "method": {"name": "r²SCAN", "program": "dft", "known_error": "In our tests on 21 metals, its reflectance near 633 nm missed the measured one by 4 percentage points in the median, but by 19 to 28 in copper, TiN and AuAl₂, and in an earlier test by 38 in VN."}, "notes": ["The spectrum is that of independent particles, without local fields or spin–orbit coupling. The free electrons' damping isn't calculated, but taken as 0.1 eV. The transitions between bands are smeared by 0.1 eV, and their lifetimes, which would smooth peaks and dips, are left out.", "A reflectance is a flat surface's at normal incidence, and the colour is that of its mirror reflection in daylight. They and ε are means over polarisations. The film is free-standing and has that mean ε, and the sunlight is AM1.5G. The sphere is far smaller than the wavelength, and a value for a range is a mean over photon energy.", "The lowest plasmon is taken as the first energy at which ε₁ rises through zero with an ε₂ under 2, or under 5 if that zero is sharp. The strongest peak of energy loss can lie far higher. Over 8 eV ε₁ often grazes zero, so the plasmon can be many eV wide, and another zero could have counted. Its energy hasn't been tested against measurement."], "values": {"unscreened_plasma_energy_of_free_electrons_eV": 3.46, "least_unscreened_plasma_energy_over_polarisations_eV": 3.12, "polarisation_of_plasmon_and_onset": "along c", "lowest_plasmon_eV": 11.48, "interband_onset_eV": null, "reflectance_percent": {"450 nm": 68, "550 nm": 64, "633 nm": 61, "650 nm": 59}, "permittivity_at_633_nm": {"ε1": 29, "ε2": 41}, "interband_ε2": {"0.5 eV": 26, "0.75 eV": 21, "1 eV": 14, "1.25 eV": 14, "1.5 eV": 18, "2 eV": 43, "3 eV": 21, "5 eV": 8.2}, "colour_CIELAB": {"L*": 84, "a*": 0, "b*": -3, "C*": 3}, "sunlight_absorbed_by_an_opaque_piece_percent": 43, "daylight_through_a_10_nm_film_percent": 8, "width_of_hyperbolic_range_eV": 0.0, "absorption_of_a_small_sphere_in_water_um2_per_um3": {"400 to 700 nm": 6.9, "700 to 1350 nm": 2.7}, "mean_interband_ε2_from_800_to_2500_nm": 18}, "structure": {"cell": {"a": 5.668, "b": 11.32, "c": 4.001}, "sites": [["Sc", "4g", 0.2402, 0.129, 0], ["Pt", "2b", 0, 0, 0.5], ["Pt", "4g", 0.2497, 0.3749, 0], ["Pt", "4h", 0.0047, 0.7506, 0.5], ["Au", "2d", 0, 0.5, 0.5]], "relaxed_in": "r²SCAN", "starting_structure": "a guess, made by putting other elements into another crystal's structure, and relaxing or resizing it with learned potentials"}, "ground_state": {"method": "r²SCAN", "program": "dft", "energy_above_hull_meV_per_atom": 0, "magnetic_order": "none"}, "notes_on_the_results": {"notes": ["The free electrons' plasma energy is 3.46 eV (3.3 along a, 3.1 along b and 3.9 along c). The plasmon is given for light polarised along c, where the crystal conducts best. That polarisation's ε₁ first rises through zero at 0.79 eV, but with an ε₂ of 23 that is too damped to count as a plasmon. The lowest zero that is sharp, or has little loss, is the plasmon at 11.48 eV.", "Up to 8 eV, the mean ε₂ of the transitions between bands has local peaks of 47 at 2.2 eV and 16 at 4.3 eV. For light polarised along c, the ε₂ of the transitions between bands is already over 1 at 0.3 eV, the lowest energy that is looked at, so no onset is given. A clear window, in which it stays under 1 just above the plasmon, is looked for only where the plasmon lies under 5 eV.", "Between 0.5 and 5 eV, a small sphere of it in water absorbs with its most prominent peak at 3.72 eV, where its cross-section for each volume is 36 μm² per μm³ and ε is −2.3 + 9.8i for the polarisation that absorbs most. By 5 eV that cross-section has risen further, to 64. The sphere's plasmon needs ε₁ near −3.5 and a small ε₂.", "From 3.85 eV to 4.12 eV, ε₁ is negative for one polarisation and positive for another, and that is the widest of several such stretches. But to count as hyperbolic it has to be larger in size than ε₂ in both, and no such range is 0.05 eV wide. Within that stretch it comes nearest at 3.88 eV, where ε is −0.05 + 12i along a, −0.82 + 12i along b and 0.67 + 11i along c."]}, "run_times": {"this_property": ["r²SCAN single point with independent-particle optics (16 atoms, 240 k-points, 120-point k-mesh for the optics, 279 bands, k·p interpolation between the k-points): 4.6 min on 4 vCPUs (Intel Xeon)."]}}